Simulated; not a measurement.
{"formula": "MgCo5Zn7", "space_group": "Imm2", "property": "relaxed structure and formation energy", "method": {"name": "r²SCAN", "program": "dft", "known_error": "On magnetic metals in our tests, it missed measured formation enthalpies by 0.08 eV per atom and volumes by 2% on average. Its competing phases and elements may have used any of our builds. Put on one zero, their energies agreed within 0.13 meV per atom in nine of ten, but about one magnetic run in fifty ended in another state."}, "notes": ["A learned potential took the relaxation's first steps, and DFT finished it. No distortion of lower symmetry was looked for, except any that an order of spins or orbitals brings, so the crystal may be unstable against one.", "The hull is built from a list of measured and predicted phases of these elements, in the same method. Most of those were relaxed by a learned potential and then loosely by DFT, which in a few left the potential's cell as it was.", "In our tests the cohesive energies of 22 transition metals missed by 0.4 eV per atom on average, and a compound carries its elements' errors in proportion.", "The states at the Fermi level are averaged over about 0.1 eV.", "A label such as Co1 counts that element's sites, in the structure's order.", "The formation energy is relative to hcp Mg, ferromagnetic fcc Co (lower in r²SCAN than its usual form) and hcp Zn.", "Our list of phases has no other structure of this formula, so none was compared.", "r²SCAN puts the magnetic metals Cr, Fe and Co too low in energy beside many of their compounds, so one that has been made can seem unstable, most of all where that element is among its competing phases. In our tests, the formation energies of CoSb, Co₂P, Zr₂Co, HfCo₂, FeGe, FeSi and Cr₃Si lay about 0.1 to 0.2 eV per atom above measured ones, but those of Pt's alloys with Cr or Fe (CrPt₃, FePt, FePt₃ and Fe₃Pt) lay about as far below.", "r²SCAN can give a metal moments that are too large, or that the real one lacks, and can choose the wrong order."], "structure": {"cell": {"a": 4.872, "b": 8.415, "c": 8.499}, "sites": [["Mg", "2a", 0, 0, 0], ["Co", "2b", 0, 0.5, 0.2898], ["Co", "8e", 0.2452, 0.2441, 0.7808], ["Zn", "2a", 0, 0, 0.3395], ["Zn", "2a", 0, 0, 0.6813], ["Zn", "2b", 0, 0.5, 0.7561], ["Zn", "4d", 0, 0.2944, 0.527], ["Zn", "4d", 0, 0.3371, 0.0317]], "relaxed_in": "r²SCAN", "before_relaxation": {"source": "a calculated one from the Alexandria database", "space_group": "Imm2", "cell": {"a": 4.963, "b": 8.43, "c": 8.527}, "sites": [["Mg", "2a", 0, 0, 0], ["Co", "2b", 0, 0.5, 0.2916], ["Co", "8e", 0.244, 0.2433, 0.7829], ["Zn", "2a", 0, 0, 0.3398], ["Zn", "2a", 0, 0, 0.6824], ["Zn", "2b", 0, 0.5, 0.7594], ["Zn", "4d", 0, 0.2961, 0.528], ["Zn", "4d", 0, 0.336, 0.0349]]}}, "values": {"formation_energy_eV_per_atom": -0.037, "energy_above_hull_meV_per_atom": 45, "cohesive_energy_eV_per_atom": 2.78, "band_gap_eV": 0.0, "states_at_fermi_level_per_eV_per_atom": 0.3, "unenhanced_sommerfeld_coefficient_mJ_per_K2_per_mol_of_atoms": 0.7, "density_g_per_cm3": 7.4, "volume_Å3_per_atom": 13.4, "magnetic_order": "ferromagnetic", "kind_of_order_is_decided_in_this_method": true, "net_moment_μB_per_formula_unit": 7.13, "dimensions_of_bonding": 3, "is_polar": true, "nearest_neighbours_Å": {"Co–Co": 2.39, "Co–Zn": 2.45, "Mg–Zn": 2.71}, "neighbours": {"Mg": "10 Zn at 2.71 to 3.27 Å and 6 Co at 3.02 Å", "Co1": "4 Co at 2.40 Å, 6 Zn (2 at 2.59, 2 at 2.61 and 2 at 2.66 Å) and 2 Mg at 3.02 Å [distorted icosahedron]", "Co2": "3 Co (1 at 2.39, 1 at 2.40 and 1 at 2.48 Å), 7 Zn at 2.45 to 2.57 Å and 1 Mg at 3.02 Å", "Zn1": "4 Co at 2.54 Å, 9 Zn (2 at 2.54 and 7 at 2.90 to 3.24 Å) and 1 Mg at 2.89 Å", "Zn2": "6 Co (4 at 2.52 and 2 at 2.61 Å), 1 Mg at 2.71 Å and 7 Zn (2 at 2.80, 1 at 2.90 and 4 at 3.07 Å)", "Zn3": "4 Co at 2.47 Å, 6 Zn (2 at 2.54, 2 at 2.61 and 2 at 2.71 Å) and 2 Mg at 3.27 Å", "Zn4": "5 Co (2 at 2.45, 2 at 2.50 and 1 at 2.66 Å), 5 Zn at 2.61 to 2.94 Å and 2 Mg at 3.00 Å", "Zn5": "5 Co (2 at 2.55, 2 at 2.57 and 1 at 2.59 Å), 8 Zn at 2.68 to 3.24 Å and 1 Mg at 2.85 Å"}, "lowest_mixture_of_other_formulas": [{"formula": "Co2Zn3", "space_group": "P4_132", "share_of_atoms": 0.641, "formation_energy_eV_per_atom": -0.069, "structure_is_from": "our own calculations"}, {"formula": "MgZn2", "space_group": "P6_3/mmc", "share_of_atoms": 0.231, "formation_energy_eV_per_atom": -0.165, "structure_is_from": "the Materials Project"}, {"formula": "Co", "share_of_atoms": 0.128}], "energy_above_that_mixture_meV_per_atom": 45}, "run_times": {"relaxation_and_ground_state": ["The learned potential PET-OMat, first guess at the structure, which DFT may not use (13 atoms): 13 s on 4 vCPUs (AMD EPYC).", "r²SCAN single point, 2 runs (13 atoms): 23 s (48 k-points, spin-polarised) and 26 s (256 k-points, light settings) on 4 vCPUs (AMD EPYC).", "r²SCAN single point, 15 runs (spin-polarised): from 14 s (13 atoms, 256 k-points, light settings) to 1.7 min (26 atoms, 300 k-points) on 16 vCPUs (AMD EPYC), summing to 11 min.", "r²SCAN relaxation, 6 runs (spin-polarised): from 32 s (13 atoms, 256 k-points, 6 steps) to 1.8 min (26 atoms, 128 k-points, 7 steps) on 16 vCPUs (AMD EPYC), summing to 5.5 min.", "r²SCAN single point with band energies (13 atoms, 600 k-points, bands at 228 k-points, spin-polarised): 59 s on 16 vCPUs (AMD EPYC).", "Together these used 4.7 vCPU-hours."]}}